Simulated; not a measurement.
{"formula": "Bi4(P2Se6)3", "space_group": "P-1", "property": "point defect", "of": {"defect": "interstitial H"}, "method": {"name": "DD-RSH-CAM supercell at one k-point, with the atoms held where r²SCAN+rVV10 left them after a search in PBEsol, and corrected for its size", "program": "VASP 6.6.1, with our DFT code for the band gap and the permittivities, and pydefect 0.10.1 for the correction", "known_error": "Hydrogen's levels were 0.13 eV from measured ones on average in eight semiconductors."}, "notes": ["Charges from +1 to −1 were calculated, in a supercell of 112 atoms whose images lie 13.6 Å apart. There, at one mean-value k-point, away from Γ, VASP relaxed 14 defect structures with PBEsol, and then, with r²SCAN+rVV10, the best at each charge that the defect held. A relaxation stops, often at its first step in the second functional, once it is predicted to gain under 4 meV more in the first or 8 meV in the second, and that gain is counted. One that runs out of steps may have up to 50 meV left. The size correction (after Kumagai and Oba) uses a static permittivity of 22 to 40 by axis.", "VASP then ran DD-RSH-CAM on four of the defect's structures and on the perfect cell, with the atoms held. Those are the states that were stable in r²SCAN or might become so, and the hybrid hasn't tested any other charge. The valence-band top is the perfect cell's highest level, moved by r²SCAN's step from its k-point to the true top, and the gap of 2.2 eV is DD-RSH-CAM's by our DFT code. These values leave out spin–orbit coupling, which narrows the ground state's gap by 0.39 eV. DD-RSH-CAM's share of exact exchange falls from 100% at short range to 11% at long range, which is the inverse of the crystal's electronic permittivity, and is half way between at 0.4 Å.", "Only its likeliest places were calculated, so a lower one may have been missed. Only the nearest neighbours are listed, so longer bonds may be left out.", "The remaining notes are on the crystal's structure and ground state.", "Without spin–orbit coupling, the gap in r²SCAN+rVV10 of a compound of Pb, Bi or Po can be far wider than the real one, as it is in PbTe and Bi₂Te₃.", "With spin–orbit coupling a gap in r²SCAN+rVV10 is usually too narrow, so it needn't be nearer the real one than the gap without."], "caution": "Some of these results are doubtful; see the notes after them.", "structure": {"cell": {"a": 6.796, "b": 12.261, "c": 17.899, "alpha": 93.81, "beta": 90.43, "gamma": 91.58}, "sites": [["Bi", "2i", 0.0211, 0.1001, 0.1128], ["Bi", "2i", 0.0664, 0.4673, 0.8108], ["Bi", "2i", 0.4317, 0.9721, 0.3103], ["Bi", "2i", 0.4704, 0.6053, 0.6158], ["P", "2i", 0.0525, 0.1647, 0.7716], ["P", "2i", 0.0611, 0.4894, 0.4423], ["P", "2i", 0.0732, 0.8248, 0.113], ["P", "2i", 0.4278, 0.4131, 0.1512], ["P", "2i", 0.4308, 0.0792, 0.4872], ["P", "2i", 0.4523, 0.7468, 0.8197], ["Se", "2i", 0.1168, 0.9888, 0.7494], ["Se", "2i", 0.1203, 0.3179, 0.4193], ["Se", "2i", 0.1432, 0.6553, 0.0835], ["Se", "2i", 0.155, 0.3782, 0.0861], ["Se", "2i", 0.1593, 0.4362, 0.6271], ["Se", "2i", 0.1725, 0.7771, 0.3009], ["Se", "2i", 0.1651, 0.0294, 0.4216], ["Se", "2i", 0.1677, 0.1043, 0.9519], ["Se", "2i", 0.1986, 0.7008, 0.7463], ["Se", "2i", 0.3009, 0.1887, 0.244], ["Se", "2i", 0.3144, 0.2706, 0.779], ["Se", "2i", 0.3273, 0.9396, 0.114], ["Se", "2i", 0.3344, 0.5949, 0.446], ["Se", "2i", 0.3514, 0.8501, 0.5869], ["Se", "2i", 0.3552, 0.5102, 0.9203], ["Se", "2i", 0.3643, 0.1668, 0.5938], ["Se", "2i", 0.3753, 0.5095, 0.258], ["Se", "2i", 0.3886, 0.8322, 0.9267]], "relaxed_in": "r²SCAN+rVV10", "starting_structure": "a measured one from the Crystallography Open Database"}, "values": {"host_band_gap_eV": 2.15, "stable_charges": [1, -1], "transition_levels": [{"charges": "+1/-1", "above_valence_band_eV": 1.57, "below_conduction_band_eV": 0.58}]}, "ground_state": {"method": "r²SCAN+rVV10", "program": "our DFT code", "energy_above_hull_meV_per_atom": 0, "magnetic_order": "none"}, "notes_on_the_results": {"notes": ["As the Fermi level rises through the gap, the defect's charge goes from +1 to −1. (+1/−1) lies 1.57 eV above the valence-band top and 0.58 eV below the conduction-band bottom. It takes more than one electron at once (negative U), and there the charge 0 lies 0.51 eV higher.", "Counting from the valence-band top, the study from r²SCAN+rVV10's energies, in HSE06's gap of 2.0 eV, has (+1/−1) at 1.39 eV. That puts (+1/−1) 0.65 eV below HSE06's conduction-band bottom.", "At a charge of +1, it has 1 Se at 1.50 Å. At a charge of −1, it has 1 P at 1.41 Å.", "Another form of this crystal is 1 meV per atom lower, so this one may be unstable to a distortion that this supercell can't hold.", "The remaining notes are on the crystal's structure and ground state.", "The ground state's band edges weren't searched for again with spin–orbit coupling, so its gap with that may be too wide."]}, "run_times": {"this_property": ["Our DFT code, r²SCAN DFPT permittivity and Born charges with their ground state (56 atoms, 12 k-points, further k-points of its own for the field's response): 14 s on one H100 GPU.", "Our DFT code, RPA@r²SCAN dielectric matrix at one q-point with its ground state (56 atoms, 2 k-points, 6,206 empty bands, 100 eV screening cutoff): 75 min on 16 vCPUs (AMD EPYC).", "Our DFT code, DD-RSH-CAM single point (56 atoms, 4 k-points): 9.8 min on 32 vCPUs (AMD EPYC).", "Our DFT code, DD-RSH-CAM's screened stand-in single point with band energies (56 atoms, 4 k-points, bands at 3 k-points): 1.8 h on 32 vCPUs (Intel Xeon).", "Our DFT code, r²SCAN single point, 2 runs (56 atoms): 22 s (6 k-points) and 65 s (30 k-points) on 16 vCPUs (AMD EPYC).", "Our DFT code, r²SCAN single point with band energies, 4 runs (56 atoms): from 45 s (18 k-points, bands at 4 k-points) to 2.5 min (6 k-points, bands at 70 k-points) on 16 vCPUs (AMD EPYC), summing to 6.3 min.", "Our DFT code, HSE06 single point with band energies (56 atoms, 4 k-points, bands at 3 k-points): 31 min on 32 vCPUs (AMD EPYC).", "Our DFT code, r²SCAN DFPT Γ-point phonons, permittivity and Born charges with their ground state (56 atoms, 12 k-points, further k-points of its own for the field's response): 33 min on 16 vCPUs (AMD EPYC).", "pydefect, finite-size charge corrections, 28 runs: 2 to 8 s each on 4 vCPUs, summing to 83 s.", "Its runs, timed or not, include those on the perfect crystal, and the semilocal search for the defect's structures."]}}